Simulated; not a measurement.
{"formula": "TbMnO3", "space_group": "Pnma", "property": "effective masses", "method": {"name": "r²SCAN+U without spin–orbit coupling or phonons, as the bare bands' conductivity masses, averaged over each edge's carriers at 300 K", "program": "Our DFT code and BoltzTraP2 26.3.1", "known_error": "We have no test on magnets, whose masses depend strongly on the functional and the U."}, "notes": ["A carrier's mass is the harmonic mean over directions.", "The distance to the next band is the least at one k-point, among the states within 0.1 eV of the edge.", "A density-of-states mass is that of one band with both spins which would hold as many carriers.", "Real 4f levels, which are left out, can lie within the gap, and then take the place of a band edge.", "The moments are held in their order, which a real crystal may have lost at 300 K. Another order, even of nearly the same energy, can halve or double a heavy mass.", "These masses can depend strongly on the U, and with the same U two codes differed by a quarter in one of our tests. Real carriers in such a crystal may hop as small polarons, which are left out.", "Coordinates of k are in the reciprocal axes of the conventional cell.", "The remaining notes are on the crystal's structure and ground state.", "Tb is calculated as trivalent, with its 4f electrons held in the core, so their moment and levels are left out. Its PAW file is pslibrary's, regenerated with an added f projector that was set by agreement with VASP.", "Tb's filled 4f level can really lie above the anions' bands, and narrow the gap greatly.", "In our tests on oxides, the gap in r²SCAN with a U missed measured ones by 0.5 eV on average, and was about as often too wide as too narrow.", "r²SCAN+U can choose the wrong magnetic order, or give one to a crystal that really has none."], "caution": "Some of these results are doubtful; see the notes after them.", "structure": {"cell": {"a": 5.844, "b": 7.405, "c": 5.286}, "sites": [["Tb", "4c", 0.0831, 0.25, 0.4817], ["Mn", "4a", 0, 0, 0], ["O", "4c", 0.4632, 0.25, 0.6119], ["O", "8d", 0.1743, 0.5534, 0.7029]], "relaxed_in": "r²SCAN+U (U = 1.7 eV on Mn)", "starting_structure": "a measured one from the Crystallography Open Database"}, "values": {"electron_mass_mₑ": 1.5, "electron_masses_by_direction_mₑ": {"along b": 0.66, "along a": 3.7, "along c": 4.7}, "electron_density_of_states_mass_mₑ": 2.2, "effective_density_of_conduction_states_at_300_K_per_cm3": 8e+19, "conduction_bottom_at": "near k = (0, 0, 0.2)", "distance_to_the_next_conduction_band_of_its_spin_eV": 0.49, "distance_to_the_conduction_bottom_of_the_other_spin_eV": 1.91, "hole_mass_mₑ": 2.6, "hole_masses_by_direction_mₑ": {"along b": 1.9, "along a": 2.6, "along c": 4.3}, "hole_density_of_states_mass_mₑ": 2.8, "effective_density_of_valence_states_at_300_K_per_cm3": 1.1e+20, "valence_top_at": "near k = (0, 0, 0.2)", "distance_to_the_next_valence_band_of_its_spin_eV": 0.54, "distance_to_the_valence_top_of_the_other_spin_eV": 1.71}, "ground_state": {"method": "r²SCAN+U", "program": "our DFT code", "energy_above_hull_meV_per_atom": 0, "magnetic_order_without_4f_moments": "ferromagnetic"}, "notes_on_the_results": {"notes": ["The gap of these bands, 0.51 eV, is well under HSE06's, 1.89, but HSE06 can overstate the gaps of such compounds, so either may be the nearer.", "The real crystal may be a metal, without these band edges.", "The remaining notes are on the crystal's structure and ground state.", "The gap depends on the magnetic order: on the k-points of the final runs in r²SCAN+U, an order with opposed spins at +4.1 meV per Mn has a gap about 0.9 eV wider than the given order's."]}, "run_times": {"this_property": ["Our DFT code, r²SCAN+U single point with band energies, 7 runs (20 atoms, 192 k-points, spin-polarised): from 18 s (bands at 16 k-points) to 59 s (bands at 320 k-points) on 16 vCPUs (AMD EPYC), summing to 4.3 min.", "BoltzTraP2, band interpolation and Boltzmann transport (20 atoms, 4 bands, 567 irreducible k-points): 24 s on 4 vCPUs (AMD EPYC).", "Together these used 71 vCPU-minutes."]}}